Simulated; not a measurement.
{"formula": "IrCuZn", "space_group": "P3m1", "property": "Mössbauer parameters", "of": {"nucleus": "193Ir"}, "method": {"name": "r²SCAN", "program": "dft", "known_error": "These runs use's own PAW data, which differ from the ground state's."}, "notes": ["Spin–orbit coupling is left out, which can move the gradients at and beside Ir. In our tests it moved some heavy elements' by next to nothing, and Bi's in Bi₂Se₃ by over half."], "values": {"sites": {"Ir": {"isomer_shift_mm_per_s": 0.05, "quadrupole_splitting_mm_per_s": 1.32, "Vzz_1e21_V_per_m2": 8.57, "asymmetry": 0, "Vzz_axis": "along c"}}}, "structure": {"cell": {"a": 2.704, "c": 6.258}, "sites": [["Ir", "1a", 0, 0, 0], ["Cu", "1b", "1/3", "2/3", 0.3408], ["Zn", "1c", "2/3", "1/3", 0.662]], "relaxed_in": "r²SCAN", "starting_structure": "a calculated one from the Alexandria database"}, "ground_state": {"method": "r²SCAN", "program": "dft", "energy_above_hull_meV_per_atom": 104, "magnetic_order": "none"}, "notes_on_the_results": {"notes": ["The parameters are for atoms at rest. Velocities are for the γ ray of 73 keV. The splitting has the sign of eQVzz, for the ground level's tabulated quadrupole moment Q of +751 mb (Stone, IAEA, INDC(NDS)-0833, 2021).", "At Ir, a coarser mesh of k-points changes the quadrupole splitting by 0.23 mm/s.", "By Löwdin's projections in the DFT code, Ir's d orbitals hold 8.17 electrons, and dxy + dx²−y² − (dxz + dyz)/2 − dz² is −0.44, with z along the axis of Vzz. These counts move charge from anions to cations, so they compare only between sites with like neighbours, and to about 0.03 electron. A positive imbalance makes Vzz more positive, but uneven p orbitals, which aren't counted, often outweigh it.", "The isomer shift is against Ir metal, from the density at the nucleus by a straight line that is fitted to the measured shifts of 7 sites. So few sites make the known error itself unsure, and five of them are complex ions, which we calculated in salts of our own choice."]}, "run_times": {"this_property": ["r²SCAN single point with electric field gradients (3 atoms, 30,258 k-points): 3.4 min on 4 vCPUs (Intel Xeon).", "r²SCAN single point with electric field gradients on a coarser k-mesh as a check (3 atoms, 11,700 k-points): 24 s on 4 vCPUs (Intel Xeon).", "r²SCAN single point (3 atoms, 6,336 k-points): 68 s on 4 vCPUs (Intel Xeon).", "Together these used 20 vCPU-minutes."]}}